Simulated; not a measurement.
{"formula": "Ba4Nb2O9", "space_group": "P-3m1", "property": "large polarons", "method": {"name": "r²SCAN, by Fröhlich's model and Feynman's solution of it, from the band masses, the Born charges and the vibrations at Γ", "program": "dft", "known_error": "In our tests on six simple semiconductors and halides, the electrons' coupling lay within 20% of the value that follows from measurements in five (listed by Devreese, arXiv:cond-mat/0004497) and was half of it in CuCl (whose measured phonon we took from memory), and holes, edges of d or f bands and compounds of Pb, Bi or Po weren't tested."}, "notes": ["Masses are in electron masses, at the polar phonons' energy from each band edge, and α is the Fröhlich coupling. The model leaves out short-range forces, which can trap a carrier whatever its α.", "The remaining notes are on the crystal's structure and ground state.", "In a wide-gap oxide of Ti, V, Nb, Ta, Mo or W, the gap in r²SCAN is typically 0 to 15% below the measured edge of absorption, by our tests."], "caution": "Some of these results are doubtful; see the notes after them.", "structure": {"cell": {"a": 5.941, "c": 8.32}, "sites": [["Ba", "1a", 0, 0, 0], ["Ba", "1b", 0, 0, 0.5], ["Ba", "2d", "1/3", "2/3", 0.2539], ["Nb", "2d", "1/3", "2/3", 0.8375], ["O", "3e", 0.5, 0, 0], ["O", "6i", 0.1747, 0.8253, 0.7251]], "relaxed_in": "r²SCAN", "starting_structure": "a calculated one from the Materials Project"}, "values": {"electron_frohlich_coupling": null, "electron_polaron_binding_meV": null, "electron_polaron_mass_m_e": null, "hole_frohlich_coupling": null, "hole_polaron_binding_meV": null, "hole_polaron_mass_m_e": null, "mean_longitudinal_polar_phonon_meV": null}, "ground_state": {"method": "r²SCAN", "program": "dft", "energy_above_hull_meV_per_atom": 26, "magnetic_order": "none"}, "notes_on_the_results": {"notes": ["A vibration at Γ is imaginary, at 96i cm⁻¹, so the crystal would distort. That vibration's kinetic energy is 100% O.", "ε∞ is 4.06. What follows is for the undistorted crystal, and leaves out any vibration that stays imaginary with the long wave's own field. By the others, 1/ε∞ − 1/ε₀, as a mean over directions, is 0.305, which is over 1/ε∞, as it can be only in an unstable crystal. The longitudinal polar modes that screen most lie between 4 and 92 meV. One mean stands for them only roughly. Of all this, only ε∞ counts as a value.", "Electrons, at L: the conductivity mass is 0.78, and α uses ⟨√m⟩² = 0.97. Summed over the polar modes, α is 8.10, and with a mean phonon of 27 meV the length √(ħ/2mω) is 12.0 Å. The polaron is bound by 268 meV, and its mass is 96. With the band's anisotropy, the coupling is taken to add to the polaron's mass as α = 10.18 would in a round band. By direction and band, the masses run from about 0.48 to 6.4 or more, so one mass stands for them only roughly. The polaron's binding and mass are unsure, since so strongly coupled a carrier may well trap itself and hop, which a large polaron's model doesn't describe. None of these numbers for the electrons counts as a value, since the crystal would distort, and since in r²SCAN another valley at Γ, or a flat stretch of the band, lies within 0.05 eV of their edge, and the model leaves that out.", "Holes, at A: the conductivity mass is 2.4, and α uses ⟨√m⟩² = 2.8. Summed over the polar modes, α is 15.51, and with a mean phonon of 24 meV the length √(ħ/2mω) is 7.6 Å. The polaron is bound by 676 meV, and its mass is 5300. With the band's anisotropy, the coupling is taken to add to the polaron's mass as α = 18.96 would in a round band. By direction and band, the masses run from about 1.7 to 11 or more, so one mass stands for them only roughly. The polaron's binding and mass are unsure, since so strongly coupled a carrier may well trap itself and hop, which a large polaron's model doesn't describe. Another valley at L, 0.08 eV further from the gap, is left out. None of these numbers for the holes counts as a value, since the crystal would distort.", "The remaining notes are on the crystal's structure and ground state.", "The crystal lies 26 meV per atom above another structure of this formula, one from the Materials Project in space group P6_3/m."]}, "run_times": {"this_property": ["r²SCAN DFPT Γ-point phonons, permittivity and Born charges with their ground state (15 atoms, 36 k-points, further k-points of its own for the field's response): 33 s on 16 vCPUs (AMD EPYC).", "r²SCAN single point with band energies (15 atoms, 36 k-points, bands at 98 k-points): 10 s on 16 vCPUs (AMD EPYC).", "r²SCAN single point with band energies, 6 runs (15 atoms, 36 k-points): from 8 s (bands at 3 k-points) to 15 s (bands at 56 k-points) on 4 vCPUs (AMD EPYC), summing to 66 s.", "Together these used 16 vCPU-minutes."]}}